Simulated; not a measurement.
{"formula": "Pt3Te4", "space_group": "R-3m", "property": "Bader charges", "method": {"name": "r²SCAN+rVV10, with Bader's analysis of the density", "program": "our DFT code", "known_error": "In our tests on over 100 crystals, our DFT code's and VASP's mean charges of an element differed by 0.01 e in the median, and by about 0.3 e at most, in perchlorates, where our DFT code's match a calculation with all the electrons."}, "notes": ["Sites are numbered by element in the order of the structure's list, and are given only where an element's atoms differ by 0.05 e or more.", "A Bader charge is not an oxidation state: in a salt it's usually smaller, and in an alloy it also counts how the atoms share the space.", "Our own script averages the atoms' charges, and gives any maximum of the density on a bond between two like atoms of a non-metal or metalloid to those atoms.", "Electrons between the atoms, as in an electride, count as an atom's unless the density has a maximum there.", "The values leave out spin–orbit coupling."], "values": {"mean_charges_e": {"Pt": -0.4, "Te": 0.3}, "charges_of_unlike_sites_e": {"Pt1": -0.45, "Pt2": -0.38, "Te1": 0.24, "Te2": 0.36}, "mean_basin_volumes_Å3": {"Pt": 20.2, "Te": 26.3}}, "structure": {"cell": {"a": 3.996, "c": 35.966}, "sites": [["Pt", "3a", 0, 0, 0], ["Pt", "6c", 0, 0, 0.1464], ["Te", "6c", 0, 0, 0.2949], ["Te", "6c", 0, 0, 0.4459]], "relaxed_in": "r²SCAN+rVV10", "starting_structure": "a measured one from the Crystallography Open Database"}, "ground_state": {"method": "r²SCAN+rVV10", "program": "our DFT code", "energy_above_hull_meV_per_atom": 0, "magnetic_order": "none"}, "run_times": {"this_property": ["Our DFT code, r²SCAN+rVV10 single point with Bader charges (7 atoms, 675 k-points): 11 s on 4 vCPUs (AMD EPYC)."]}}